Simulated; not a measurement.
{"material": "amorphous SiO₂/largely crystalline HfO₂ with an oxide layer of 50% Dy and 50% Pa", "family": "dipole layers between amorphous silica and largely crystalline hafnia", "design": {"dopant": "Dy", "codopant": "Pa", "share": 50}, "added_cations_1e14_per_cm2": {"Dy": 3.63, "Pa": 3.63}, "method": "Learned potentials made this structure. NEP89 quenched the two films, and PET-MAD relaxed them, and then, with every mass set to 25 u, melted the middle of the stack at 5000 K, held it at 3200 K for 4.5 ps, cooled it to 1400 K in 9 ps and then to 100 K, and relaxed it. r²SCAN in our DFT code at 500 eV (PAW, Γ point, dipole correction) then relaxed it for up to 12 steps, towards 0.12 eV/Å. Atoms tagged 0 stayed where the potentials put them, and those tagged 2 moved as one body. The undoped stacks' and crystalline oxides' values were calculated beforehand in our DFT code, with the same PAW files. A threshold shift is the vacuum step of a blank, which is the same stack with a layer of HfO₂, less this stack's. The learned potential is poor for open 4f shells, so it melted Y in place of Dy, and only the DFT relaxation tells the two apart. There Dy is trivalent, with its 4f electrons held in the core, so their levels are left out of the gap.", "check_against_measurements": "This method missed its check: for six elements, differences between mean shifts were 0.32 V off, where 0.25 was allowed and predicting no change gives 0.44. That supports a large change's direction, and not its size. The other quantities are unchecked. Measured with Dy alone, in other stacks: about −0.25 V from a 1 nm cap, of which an unknown share reached the interface (Van Elshocht et al., Journal of Vacuum Science and Technology B 27, 209, 2009). No measured shift was compared for Pa.", "limits": "There is no silicon channel, gate metal or fixed charge, and the layer was put at the interface by hand. The potentials have no explicit long-range electrostatics. PET-MAD's energies favour large dipoles more than r²SCAN's do, so it probably exaggerates differences between layers. The slab's free faces can set its gap. The melt's height is fixed by an assumed volume for each oxide, which the added thickness mostly repeats.", "note": "This is one small glass. Its step scatters from glass to glass by 0.6 to 1.2 V, depending on the layer, so only the mean of many is a prediction. A state's shares are as our DFT code divides it among the atoms, and another division would give other shares.", "caution": "Some of these results are doubtful; see the notes after them.", "zero_of_the_shifts": "The blank only adds HfO₂ to HfO₂, which should shift nothing, yet its vacuum step lies 0.26 ± 0.05 V from that of the stack with no layer, for an unknown cause. So the zero of these shifts is unsure by about that much, and those from the blank were mostly more negative than the measured ones. This layer's mean shift is negative from the blank and positive from the stack with no layer, so the calculation doesn't show which way it moves a threshold.", "threshold_shift_of_all_cells_V": {"mean": -0.192, "standard_error": 0.068, "cells": 128, "mean_from_the_stack_with_no_layer": 0.073}, "r2SCAN": {"vacuum_step_hafnia_less_silica_eV": -0.181, "slab_gap_eV": 2.406, "highest_filled_state_shares": {"O": 0.95, "Si": 0.0, "Hf": 0.05, "Pa": 0.0, "Dy": 0.0}, "lowest_empty_state_shares": {"O": 0.14, "Si": 0.0, "Hf": 0.0, "Pa": 0.85, "Dy": 0.0}, "threshold_shift_V": -1.725, "largest_force_left_eV_per_angstrom": 0.067, "dopants": {"Dy": {"effective_coordination_number": 4.75, "oxygen_bond_angstrom": 2.231, "share_of_its_oxygens_on_Si": 0.58, "share_of_its_oxygens_on_Hf": 0.53}, "Pa": {"effective_coordination_number": 5.21, "oxygen_bond_angstrom": 2.178, "share_of_its_oxygens_on_Si": 0.36, "share_of_its_oxygens_on_Hf": 0.64}}, "Si_O_Si_bridges": 37, "oxygens_on_one_Si": 22, "O_O_bonds": 0}, "structure_from_the_learned_potentials": {"cell_angstrom": [10.5, 10.5, 30.0], "elements": "O O O O O Si O Si O O O O Si O Si O Si O Si O O O O Si O Si Si Si O Si O O O Si O Si Si O Si Si O O Si O O Si O Si O O O O O O O Si Si O O O O Si O O O O O O Si O O Si O Hf O O O O Hf Hf O O Hf O O Hf O O Hf O Hf O O O O O Hf O Hf O O O O O O O Hf O O O Hf Hf Hf O O Hf O Hf Hf O O O Hf Hf Hf O O O O O O Hf Hf Hf O O Hf O O O O O O Hf Pa O Dy Dy Pa O O Dy O O O O O O O O O O O O Dy Pa Pa O", "tags": "000101110101011001100000000101101110000000101101110011000101111110111101122221211211221121212222121122221221211221121212221111222112111211111212111111111111111111111111", "positions_angstrom": [[1.98, 3.914, 8.16], [7.871, 2.614, 8.278], [5.545, 5.747, 6.782], [5.098, 7.918, 10.586], [4.013, 0.08, 6.202], [1.967, 2.38, 11.516], [2.678, 6.799, 11.074], [1.157, 6.263, 11.388], [9.98, 6.447, 5.4], [5.683, 2.393, 10.674], [4.756, 4.007, 8.55], [9.172, 9.715, 12.89], [0.583, 4.335, 8.89], [7.206, 9.484, 10.059], [3.633, 8.077, 11.287], [0.914, 9.46, 9.139], [7.845, 2.907, 6.663], [0.586, 3.106, 11.738], [2.152, 10.399, 9.732], [8.814, 4.104, 6.142], [8.344, 1.584, 5.827], [6.611, 7.559, 8.459], [1.002, 4.284, 5.746], [5.262, 9.753, 6.818], [1.362, 9.98, 6.626], [8.335, 0.04, 6.35], [10.143, 5.045, 6.24], [2.759, 8.754, 14.146], [5.351, 8.254, 6.194], [7.174, 7.362, 13.506], [6.29, 8.68, 13.682], [2.798, 0.661, 8.453], [7.192, 3.602, 12.472], [8.448, 0.53, 13.572], [2.608, 2.107, 12.987], [9.176, 7.733, 6.038], [5.084, 4.227, 6.98], [10.095, 8.07, 7.335], [2.203, 3.553, 6.572], [0.196, 9.522, 7.691], [6.27, 3.27, 6.412], [4.989, 9.603, 8.405], [2.792, 1.038, 14.187], [9.394, 0.018, 7.605], [8.338, 1.958, 10.727], [4.624, 3.58, 10.135], [2.123, 1.965, 6.267], [0.187, 5.718, 17.813], [6.365, 5.922, 13.415], [5.145, 4.943, 10.848], [6.756, 10.362, 6.689], [8.835, 9.25, 5.421], [4.328, 0.474, 14.046], [7.068, 0.981, 12.73], [10.26, 2.956, 9.062], [2.582, 0.539, 6.854], [6.294, 7.138, 6.912], [3.078, 9.402, 10.549], [7.734, 7.048, 6.231], [3.001, 4.554, 18.958], [8.236, 4.504, 10.156], [6.991, 2.171, 11.628], [7.782, 7.214, 11.93], [7.952, 10.425, 15.006], [1.602, 0.978, 10.758], [10.331, 5.324, 7.843], [3.146, 3.126, 10.615], [0.828, 5.234, 10.181], [8.71, 3.044, 9.575], [5.83, 2.248, 15.47], [3.7, 4.014, 6.164], [5.963, 8.728, 9.43], [1.946, 10.142, 13.821], [1.845, 7.442, 23.072], [5.343, 0.759, 24.6], [0.095, 1.072, 22.774], [5.342, 3.566, 24.538], [9.491, 1.692, 13.724], [8.846, 2.192, 23.067], [7.632, 9.406, 20.427], [3.563, 9.542, 18.497], [1.843, 0.759, 24.595], [3.614, 3.369, 20.384], [6.185, 8.23, 16.341], [5.346, 8.819, 24.546], [5.346, 7.443, 23.076], [5.44, 4.234, 19.72], [0.793, 8.891, 18.676], [3.596, 10.107, 24.171], [1.854, 7.479, 21.046], [0.097, 10.109, 24.17], [0.628, 1.347, 18.582], [3.594, 1.073, 22.78], [8.845, 6.006, 24.597], [5.34, 6.005, 24.6], [7.099, 8.851, 22.595], [5.371, 8.411, 18.244], [0.095, 6.325, 22.778], [4.926, 0.55, 19.298], [9.206, 5.676, 17.036], [1.843, 6.005, 24.593], [3.594, 6.326, 22.777], [1.841, 3.566, 24.532], [7.094, 6.327, 22.784], [3.696, 8.312, 12.894], [3.588, 3.595, 22.582], [0.092, 4.855, 24.162], [1.882, 2.255, 20.947], [0.094, 8.846, 22.592], [6.322, 6.64, 18.54], [0.094, 1.473, 20.458], [3.591, 4.856, 24.164], [5.344, 2.191, 23.071], [8.925, 2.426, 20.899], [8.206, 3.87, 15.117], [7.096, 10.109, 24.176], [6.99, 0.925, 19.663], [1.844, 2.191, 23.064], [4.775, 5.285, 18.018], [1.848, 8.817, 24.541], [8.844, 3.567, 24.536], [0.09, 3.597, 22.579], [8.946, 3.506, 16.943], [7.724, 7.075, 16.989], [0.177, 7.97, 20.37], [9.617, 10.196, 20.212], [7.093, 3.6, 22.585], [7.095, 1.076, 22.786], [8.846, 8.818, 24.549], [0.918, 9.64, 16.27], [5.592, 9.236, 20.139], [7.093, 4.856, 24.169], [7.044, 2.894, 20.192], [2.294, 8.464, 17.347], [8.718, 7.772, 20.992], [8.85, 0.76, 24.597], [6.924, 5.37, 11.425], [9.208, 8.444, 16.623], [5.196, 2.044, 20.932], [3.543, 8.83, 15.58], [10.439, 6.344, 19.249], [3.604, 8.849, 22.59], [3.633, 1.994, 18.843], [8.846, 7.445, 23.077], [5.794, 10.133, 15.273], [1.629, 7.596, 14.37], [10.128, 8.559, 14.635], [9.943, 3.696, 13.421], [9.846, 10.247, 17.634], [0.815, 4.051, 15.139], [7.707, 8.759, 18.557], [9.049, 8.836, 10.95], [9.189, 1.52, 16.828], [0.332, 4.064, 17.799], [1.085, 5.462, 12.831], [3.984, 4.689, 13.767], [7.721, 3.466, 18.44], [3.666, 4.435, 16.397], [6.253, 5.38, 16.415], [0.118, 7.483, 11.424], [8.318, 7.181, 14.636], [3.86, 7.075, 17.826], [5.646, 0.002, 17.486], [1.299, 6.543, 16.93], [2.196, 2.843, 17.369], [2.355, 5.298, 14.721], [5.972, 4.042, 14.764], [2.506, 1.669, 15.614]]}, "structure_after_r2SCAN": {"cell_angstrom": [10.5, 10.5, 30.0], "elements": "O O O O O Si O Si O O O O Si O Si O Si O Si O O O O Si O Si Si Si O Si O O O Si O Si Si O Si Si O O Si O O Si O Si O O O O O O O Si Si O O O O Si O O O O O O Si O O Si O Hf O O O O Hf Hf O O Hf O O Hf O O Hf O Hf O O O O O Hf O Hf O O O O O O O Hf O O O Hf Hf Hf O O Hf O Hf Hf O O O Hf Hf Hf O O O O O O Hf Hf Hf O O Hf O O O O O O Hf Pa O Dy Dy Pa O O Dy O O O O O O O O O O O O Dy Pa Pa O", "tags": "000101110101011001100000000101101110000000101101110011000101111110111101122221211211221121212222121122221221211221121212221111222112111211111212111111111111111111111111", "positions_angstrom": [[1.98, 3.914, 8.16], [7.871, 2.614, 8.278], [5.545, 5.747, 6.782], [5.182, 7.932, 10.548], [4.013, 0.08, 6.202], [1.983, 2.414, 11.459], [2.768, 6.808, 11.022], [1.248, 6.301, 11.368], [9.98, 6.447, 5.4], [5.693, 2.385, 10.68], [4.756, 4.007, 8.55], [9.342, 9.813, 12.756], [0.583, 4.335, 8.89], [7.284, 9.526, 9.99], [3.72, 8.088, 11.226], [0.914, 9.46, 9.139], [7.845, 2.907, 6.663], [0.625, 3.187, 11.614], [2.163, 10.4, 9.734], [8.814, 4.104, 6.142], [8.344, 1.584, 5.827], [6.611, 7.559, 8.459], [1.002, 4.284, 5.746], [5.262, 9.753, 6.818], [1.362, 9.98, 6.626], [8.335, 0.04, 6.35], [10.143, 5.045, 6.24], [3.007, 8.833, 14.057], [5.351, 8.254, 6.194], [7.369, 7.451, 13.384], [6.522, 8.793, 13.569], [2.798, 0.661, 8.453], [7.171, 3.647, 12.437], [8.632, 0.613, 13.479], [2.615, 2.183, 12.937], [9.176, 7.733, 6.038], [5.084, 4.227, 6.98], [10.095, 8.07, 7.335], [2.203, 3.553, 6.572], [0.196, 9.522, 7.691], [6.27, 3.27, 6.412], [4.989, 9.603, 8.405], [2.931, 1.078, 14.07], [9.394, 0.018, 7.605], [8.352, 1.99, 10.719], [4.655, 3.586, 10.13], [2.123, 1.965, 6.267], [0.451, 5.773, 17.706], [6.552, 6.009, 13.358], [5.189, 4.955, 10.823], [6.756, 10.362, 6.689], [8.835, 9.25, 5.421], [4.461, 0.541, 13.84], [7.178, 1.018, 12.73], [10.26, 2.956, 9.062], [2.582, 0.539, 6.854], [6.294, 7.138, 6.912], [3.107, 9.398, 10.516], [7.734, 7.048, 6.231], [3.276, 4.661, 18.754], [8.258, 4.531, 10.122], [7.016, 2.203, 11.625], [7.901, 7.27, 11.788], [8.172, 10.532, 14.928], [1.619, 0.979, 10.761], [10.331, 5.324, 7.843], [3.173, 3.138, 10.574], [0.834, 5.314, 10.145], [8.715, 3.062, 9.563], [6.068, 2.212, 15.228], [3.7, 4.014, 6.164], [6.024, 8.764, 9.405], [2.101, 10.159, 13.7], [2.158, 7.641, 22.863], [5.656, 0.958, 24.391], [0.408, 1.271, 22.565], [5.655, 3.765, 24.329], [9.662, 1.787, 13.569], [9.159, 2.39, 22.858], [7.922, 9.535, 20.234], [3.804, 9.638, 18.316], [2.156, 0.958, 24.386], [3.913, 3.51, 20.2], [6.462, 8.383, 16.164], [5.66, 9.018, 24.337], [5.659, 7.642, 22.868], [5.732, 4.374, 19.518], [1.061, 8.975, 18.484], [3.909, 10.306, 23.963], [2.19, 7.681, 20.827], [0.41, 10.308, 23.961], [0.951, 1.399, 18.419], [3.908, 1.272, 22.571], [9.158, 6.205, 24.388], [5.653, 6.204, 24.391], [7.412, 9.05, 22.386], [5.624, 8.527, 18.044], [0.408, 6.524, 22.569], [5.213, 0.66, 19.139], [9.469, 5.776, 16.926], [2.156, 6.204, 24.384], [3.908, 6.525, 22.568], [2.154, 3.765, 24.324], [7.407, 6.526, 22.576], [3.899, 8.346, 12.808], [3.901, 3.794, 22.374], [0.405, 5.054, 23.953], [2.177, 2.427, 20.734], [0.408, 9.045, 22.383], [6.579, 6.782, 18.358], [0.397, 1.615, 20.282], [3.904, 5.055, 23.955], [5.657, 2.39, 22.862], [9.227, 2.58, 20.667], [8.355, 3.962, 14.993], [7.409, 10.308, 23.967], [7.266, 1.04, 19.458], [2.157, 2.39, 22.855], [5.037, 5.401, 17.854], [2.161, 9.016, 24.332], [9.157, 3.766, 24.327], [0.403, 3.796, 22.37], [9.248, 3.598, 16.76], [8.0, 7.227, 16.8], [0.483, 8.09, 20.194], [9.881, 10.354, 19.965], [7.406, 3.799, 22.376], [7.408, 1.275, 22.577], [9.16, 9.017, 24.34], [1.146, 9.729, 16.117], [5.882, 9.344, 19.941], [7.406, 5.055, 23.96], [7.344, 3.014, 19.983], [2.559, 8.546, 17.195], [9.012, 7.924, 20.792], [9.163, 0.959, 24.388], [6.959, 5.425, 11.374], [9.51, 8.52, 16.404], [5.501, 2.194, 20.727], [3.822, 9.005, 15.455], [10.756, 6.423, 19.133], [3.917, 9.048, 22.381], [3.922, 2.1, 18.674], [9.159, 7.644, 22.868], [6.005, 10.316, 15.098], [1.928, 7.637, 14.342], [10.408, 8.635, 14.431], [10.072, 3.813, 13.36], [10.104, 10.33, 17.462], [0.939, 4.108, 15.087], [8.026, 8.885, 18.353], [9.165, 8.874, 10.856], [9.611, 1.652, 16.619], [0.576, 4.124, 17.742], [1.222, 5.5, 12.814], [4.134, 4.877, 13.68], [7.956, 3.516, 18.187], [4.022, 4.429, 16.214], [6.503, 5.499, 16.254], [0.25, 7.556, 11.509], [8.58, 7.269, 14.446], [4.117, 7.177, 17.598], [5.872, 0.111, 17.3], [1.582, 6.526, 16.776], [2.413, 2.857, 17.286], [2.519, 5.35, 14.682], [6.118, 4.121, 14.739], [2.711, 1.686, 15.517]]}, "notes_on_the_results": {"known_limit": "Where our DFT code holds a lanthanide's 4f shell in the core, it uses pslibrary's PAW files with an added f projector. That projector was set by agreement with VASP, so a repeat in VASP isn't wholly independent. "}, "run_times": ["melt and quench of 2 cells with the learned potential PET-MAD, 64 runs (168 atoms): 2,068 to 5,717 s each on 4 vCPUs (AMD EPYC, Intel Xeon).", "r²SCAN relaxation in our DFT code, 128 runs (168 atoms): 324 to 1,745 s each on 16 vCPUs (AMD EPYC, Intel Xeon).", "HSE06 single point in our DFT code, 4 runs (168 atoms): 558 to 1,203 s each on 16 vCPUs (AMD EPYC, Intel Xeon)."]}